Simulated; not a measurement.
{"formula": "BaC2", "space_group": "I4/mmm", "property": "Seebeck coefficient against doping and temperature", "of": {"carriers": "electrons"}, "method": {"name": "Boltzmann equation at a constant relaxation time, on r²SCAN's bands with spin–orbit coupling", "program": "The DFT code and BoltzTraP2 26.3.1", "known_error": "In our only tests with gaps over 1 eV in r²SCAN, on three oxides and TiCoSb, whose gaps reach 2.2 eV, it fell short of all 14 measured coefficients, typically by a third."}, "notes": ["BoltzTraP2 interpolated the bands from 527 k-points that symmetry leaves distinct, and misses further points near the edges by about 1 meV.", "Each mass is that of one parabolic band with as many electrons and the same conductivity or Seebeck coefficient.", "The values without an axis are for grains of all orientations side by side.", "While one sign of carrier conducts, the coefficient depends on how the relaxation time changes with energy, and not on its length. The second set of values has scattering in proportion to the density of states, which in doped crystals missed measurements by more, nearly always falling short, and sometimes had the wrong sign.", "The highest power factor is sought among the dopings of 10¹⁷ to 10²¹ per cm³ that give the coefficient the carriers' own sign, and leave the Fermi level within 0.5 eV of the gap.", "Doping only moves the Fermi level in the static crystal's bands, which is crude at 10²¹ per cm³. Phonon drag and polarons are left out, and whether the crystal can be so doped or so heated isn't calculated.", "The remaining notes are on the crystal's structure and ground state.", "A real form can lie above another if it is made at high pressure or temperature. DFT can also misrank two forms, as r²SCAN puts rutile above anatase, and hcp Co above bcc.", "The gap in r²SCAN is typically 20 to 30% too narrow, by our tests."], "structure": {"cell": {"a": 4.378, "c": 7.243}, "sites": [["Ba", "2a", 0, 0, 0], ["C", "4e", 0, 0, 0.4134]], "relaxed_in": "r²SCAN", "starting_structure": "a calculated one from the Materials Project"}, "values": {"net_doping_per_cm3": [1e+18, 1e+19, 1e+20, 1e+21], "seebeck_coefficient_microvolt_per_K": {"300 K": [-484, -288, -116, -29], "600 K": [-574, -376, -188, -56], "900 K": [-626, -429, -236, -82]}, "seebeck_coefficient_with_scattering_by_density_of_states_microvolt_per_K": {"300 K": [-435, -243, -85, -18], "600 K": [-527, -330, -149, -36], "900 K": [-580, -382, -193, -54]}, "seebeck_coefficient_by_axis_microvolt_per_K": {"a": {"300 K": [-484, -289, -116, -28], "600 K": [-574, -377, -188, -56], "900 K": [-627, -429, -236, -82]}, "c": {"300 K": [-484, -288, -116, -29], "600 K": [-573, -376, -188, -56], "900 K": [-626, -428, -236, -81]}}, "conductivity_over_relaxation_time_1e18_per_ohm_m_s": {"300 K": [0.055, 0.55, 5.4, 52], "600 K": [0.054, 0.54, 5.4, 52], "900 K": [0.054, 0.54, 5.3, 51]}, "conductivity_over_relaxation_time_by_axis_1e18_per_ohm_m_s": {"a": {"300 K": [0.047, 0.47, 4.6, 44], "600 K": [0.046, 0.46, 4.6, 44], "900 K": [0.046, 0.46, 4.6, 44]}, "c": {"300 K": [0.071, 0.71, 7.1, 67], "600 K": [0.07, 0.7, 7.0, 67], "900 K": [0.069, 0.69, 6.9, 66]}}, "fermi_level_above_the_conduction_band_bottom_eV": {"300 K": [-0.08, -0.02, 0.08, 0.38], "600 K": [-0.21, -0.09, 0.05, 0.38], "900 K": [-0.37, -0.19, 0.01, 0.37]}, "conductivity_mass_in_electron_masses": {"300 K": [0.51, 0.51, 0.52, 0.54], "600 K": [0.52, 0.52, 0.52, 0.54], "900 K": [0.53, 0.53, 0.53, 0.55]}, "seebeck_mass_in_electron_masses": {"300 K": [0.93, 0.93, 0.93, 0.95], "600 K": [0.93, 0.93, 0.93, 0.95], "900 K": [0.93, 0.94, 0.94, 0.95]}, "highest_power_factor_over_relaxation_time_1e10_W_per_m_K2_s": {"300 K": 7.4, "600 K": 21, "900 K": 38}, "doping_at_that_power_factor_per_cm3": {"300 K": 8e+19, "600 K": 2e+20, "900 K": 4e+20}, "seebeck_coefficient_at_that_power_factor_microvolt_per_K": {"300 K": -133, "600 K": -129, "900 K": -132}, "gap_of_these_bands_eV": 1.94}, "ground_state": {"method": "r²SCAN", "program": "dft", "energy_above_hull_meV_per_atom": 51, "magnetic_order": "none"}, "notes_on_the_results": {"notes": ["The bands have a gap of 1.94 eV, against a gap of 1.94 eV without spin–orbit coupling.", "Within 0.3 eV of their bottom, the conduction bands have minima at the zone-boundary point k = (0.5, 0.5, 0) (2 valleys). Here k is in the reciprocal axes of the conventional cell. Valleys with a barrier of under 15 meV between them count as one.", "The remaining notes are on the crystal's structure and ground state.", "Another structure of this formula, one from the Materials Project in space group C2/c, lies 6 meV per atom below the crystal."]}, "run_times": {"this_property": ["r²SCAN+SOC single point with band energies (3 atoms, 128 k-points, bands at 66 k-points): 5 s on 4 vCPUs (AMD EPYC).", "r²SCAN+SOC single point with band energies, 2 runs (3 atoms, 128 k-points): 12 s (bands at 239 k-points) and 12 s (bands at 262 k-points) on 16 vCPUs (Intel Xeon).", "BoltzTraP2, band interpolation and Boltzmann transport (3 atoms, 4 bands, 527 irreducible k-points): 9 s on 4 vCPUs (Intel Xeon).", "BoltzTraP2, band interpolation and search for valleys (3 atoms, 4 bands, 527 irreducible k-points): 7 s on 4 vCPUs (Intel Xeon).", "Together these used 7.8 vCPU-minutes."]}}